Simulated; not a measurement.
{"series": "Exchange of hydroxide, oxide or water for H₃PO₄, to give M(VI) with 2 × phosphate, at a net charge of −2", "what_changes": "the element M", "about": "These values are gathered from the members' own records, and the series may have further members that aren't given here. A pair of members is compared in the methods that have both. The methods disagree on it if two put it in opposite orders, each by more than any stated margin, and it's otherwise too close to tell if one is within that margin. Signs are counted likewise. A percentage is null where the mean size is within the margin. Agreement between methods doesn't show that they're right.", "quantities": [{"quantity": "log₁₀ K of exchange, with 12 outer waters", "methods_and_checks": ["Single points in def2-TZVPD and SMD water, with any CCSD(T) in a local approximation (DLPNO) and near its basis limit, on B3LYP-D4's structures and vibrations of the lowest forms that a learned potential proposed, at 25 °C. Any CCSD(T) has ωB97M-V's outer waters. All methods share their arrangements, which scatter by about 6 kJ/mol a solute, so small differences between members may be chance. We found too few measured constants of this sort to check it. As a rough guide, this is the check of our binding constants. Against 553 binding constants that were measured, or follow from measured constants, ωB97M-V's values with 12 outer waters were 2.5 powers of ten off on average (50% of their mean size), with a mean error of +1.8.", "The local approximation can err more for a metal's oxo ions than for other species. On seven such reactions it was within 0.04 eV of canonical CCSD(T) for four, and off by 1.0, 2.2 and 2.3 powers of ten for the rest, the last being for HMnO₄'s pKa with no outer waters, which it puts at −2.0 against the canonical −4.3 (about 50% off)."], "members": [{"member": "Mo", "note": "[MoO₃(HPO₄)]²⁻ + H₃PO₄ + H₂O ⇌ [MoO₂(HPO₄)(H₂PO₄)(OH)(H₂O)]²⁻.", "ωB97M-V": 2.0, "PBE0-D3(BJ)": -3.2, "r²SCAN-D4": -1.9, "CCSD(T)": 1.8}, {"member": "W", "note": "[WO₂(HPO₄)(OH)₂(H₂O)]²⁻ + H₃PO₄ ⇌ [WO₂(HPO₄)(H₂PO₄)(OH)(H₂O)]²⁻ + H₂O.", "ωB97M-V": 3.0, "PBE0-D3(BJ)": 2.8, "r²SCAN-D4": 1.6, "CCSD(T)": 3.7}], "agreement": {"margin": 0.5, "all methods": {"on_each_member's_sign": {"agree": 1, "disagree": 1}, "on_each_pair's_order": {"agree": 1, "disagree": 0}}, "PBE0-D3(BJ) against ωB97M-V": {"on_each_member's_sign": {"agree": 1, "disagree": 1}, "on_each_pair's_order": {"agree": 1, "disagree": 0}, "mean_difference": -2.7, "mean_absolute_difference_as_percent_of_the_mean_size": 108.0, "mean_absolute_difference_in_changes_between_members_as_percent_of_their_mean_size": 500.0}, "r²SCAN-D4 against ωB97M-V": {"on_each_member's_sign": {"agree": 1, "disagree": 1}, "on_each_pair's_order": {"agree": 1, "disagree": 0}, "mean_difference": -2.65, "mean_absolute_difference_as_percent_of_the_mean_size": 106.0, "mean_absolute_difference_in_changes_between_members_as_percent_of_their_mean_size": 250.0}, "CCSD(T) against ωB97M-V": {"on_each_member's_sign": {"agree": 2, "disagree": 0}, "on_each_pair's_order": {"agree": 1, "disagree": 0}, "mean_difference": 0.25, "mean_absolute_difference_as_percent_of_the_mean_size": 18.0, "mean_absolute_difference_in_changes_between_members_as_percent_of_their_mean_size": 90.0}}}, {"quantity": "log₁₀ K of exchange, with no outer waters", "methods_and_checks": ["Single points in def2-TZVPD and SMD water, with any CCSD(T) in a local approximation (DLPNO) and near its basis limit, on B3LYP-D4's structures and vibrations of the lowest forms that a learned potential proposed, at 25 °C. Each species' form was chosen by ωB97M-V, allowing for outer waters, and so needn't be its lowest without them, or in another method. We found too few measured constants of this sort to check it. As a rough guide, this is the check of our binding constants. Against 553 binding constants that were measured, or follow from measured constants, ωB97M-V's values with no outer waters were 9.3 powers of ten off on average (185% of their mean size), with a mean error of +9.3.", "The local approximation can err more for a metal's oxo ions than for other species. On seven such reactions it was within 0.04 eV of canonical CCSD(T) for four, and off by 1.0, 2.2 and 2.3 powers of ten for the rest, the last being for HMnO₄'s pKa with no outer waters, which it puts at −2.0 against the canonical −4.3 (about 50% off)."], "members": [{"member": "Mo", "note": "[MoO₃(HPO₄)]²⁻ + H₃PO₄ + H₂O ⇌ [MoO₂(HPO₄)(H₂PO₄)(OH)(H₂O)]²⁻.", "ωB97M-V": 3.8, "PBE0-D3(BJ)": 3.3, "r²SCAN-D4": 5.4, "LC-ωPBE-D3(BJ)": 4.0, "CCSD(T)": 3.6}, {"member": "W", "note": "[WO₂(HPO₄)(OH)₂(H₂O)]²⁻ + H₃PO₄ ⇌ [WO₂(HPO₄)(H₂PO₄)(OH)(H₂O)]²⁻ + H₂O.", "ωB97M-V": 9.3, "PBE0-D3(BJ)": 10.1, "r²SCAN-D4": 9.8, "LC-ωPBE-D3(BJ)": 10.2, "CCSD(T)": 10.0}], "agreement": {"margin": 0.5, "all methods": {"on_each_member's_sign": {"agree": 2, "disagree": 0}, "on_each_pair's_order": {"agree": 1, "disagree": 0}}, "PBE0-D3(BJ) against ωB97M-V": {"on_each_member's_sign": {"agree": 2, "disagree": 0}, "on_each_pair's_order": {"agree": 1, "disagree": 0}, "mean_difference": 0.15, "mean_absolute_difference_as_percent_of_the_mean_size": 9.9, "mean_absolute_difference_in_changes_between_members_as_percent_of_their_mean_size": 23.6}, "r²SCAN-D4 against ωB97M-V": {"on_each_member's_sign": {"agree": 2, "disagree": 0}, "on_each_pair's_order": {"agree": 1, "disagree": 0}, "mean_difference": 1.05, "mean_absolute_difference_as_percent_of_the_mean_size": 16.0, "mean_absolute_difference_in_changes_between_members_as_percent_of_their_mean_size": 20.0}, "LC-ωPBE-D3(BJ) against ωB97M-V": {"on_each_member's_sign": {"agree": 2, "disagree": 0}, "on_each_pair's_order": {"agree": 1, "disagree": 0}, "mean_difference": 0.55, "mean_absolute_difference_as_percent_of_the_mean_size": 8.4, "mean_absolute_difference_in_changes_between_members_as_percent_of_their_mean_size": 12.7}, "CCSD(T) against ωB97M-V": {"on_each_member's_sign": {"agree": 2, "disagree": 0}, "on_each_pair's_order": {"agree": 1, "disagree": 0}, "mean_difference": 0.25, "mean_absolute_difference_as_percent_of_the_mean_size": 6.9, "mean_absolute_difference_in_changes_between_members_as_percent_of_their_mean_size": 16.4}}}, {"quantity": "the product's shortest bond from the centre to that ligand, in Å", "methods_and_checks": ["B3LYP-D4 in C-PCM water, with no outer waters. Each species' form was chosen by ωB97M-V, allowing for outer waters, and so needn't be its lowest without them, or in another method."], "members": [{"member": "Mo", "note": "In [MoO₂(HPO₄)(H₂PO₄)(OH)(H₂O)]²⁻.", "B3LYP-D4": 1.953}, {"member": "W", "note": "In [WO₂(HPO₄)(H₂PO₄)(OH)(H₂O)]²⁻.", "B3LYP-D4": 1.99}]}]}